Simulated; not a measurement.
{"material": "amorphous Ta₈₀P₂₀", "nominal_atomic_percent": {"P": 20.0, "Ta": 80.0}, "how_its_cells_were_made": "The learned potential PET-MAD-S 1.6 cooled 6 melts of about 100 atoms (starting temperature 3300 to 3500 K) at 36 to 38 K/ps, with its pressure corrected to DFT's, to 45% of their starting temperature, and then to 300 K in a few ps. VASP, in r²SCAN at one k-point, without spin, then relaxed each glass's atoms and volume at 0 K. So fast a quench leaves more disorder than a real glass has, and the composition may really crystallise or unmix.", "cell": "Number 5 of 6. One cell's values scatter about the glass's.", "atoms_in_the_cell": {"P": 20, "Ta": 80}, "structure": {"method": "A learned potential's quench, relaxed in r²SCAN by VASP.", "cubic_cell_side_angstrom": 11.993, "positions_angstrom": {"P": [[9.03, 11.0, 3.97], [9.55, 6.59, 9.08], [4.36, 3.69, 5.51], [5.02, 1.16, 11.67], [4.58, 8.95, 11.42], [9.81, 7.14, 5.47], [7.75, 6.95, 1.66], [11.32, 1.36, 7.49], [7.77, 2.35, 8.88], [2.91, 7.74, 3.61], [3.56, 11.97, 8.74], [1.48, 3.16, 3.9], [11.75, 8.05, 11.98], [0.7, 3.8, 10.93], [8.77, 2.27, 1.42], [0.74, 0.95, 1.69], [6.24, 7.59, 6.59], [3.01, 4.37, 8.45], [11.17, 11.16, 10.52], [5.43, 0.44, 6.84]], "Ta": [[5.44, 1.5, 9.26], [7.41, 4.25, 11.93], [0.51, 11.9, 5.9], [5.61, 10.97, 0.66], [9.15, 2.97, 6.83], [0.53, 3.34, 8.45], [6.28, 2.07, 2.06], [9.21, 4.2, 9.54], [10.15, 7.12, 2.97], [1.07, 9.45, 6.95], [3.18, 9.52, 8.82], [2.72, 5.18, 10.77], [10.05, 9.61, 1.5], [11.67, 2.62, 5.4], [7.4, 6.77, 4.24], [11.18, 2.92, 2.52], [0.21, 5.66, 0.83], [10.38, 0.54, 0.56], [0.96, 5.43, 3.39], [2.94, 2.24, 10.23], [10.43, 3.4, 11.82], [0.6, 9.22, 9.72], [4.99, 5.4, 7.15], [5.34, 7.94, 2.07], [1.13, 11.99, 8.71], [7.21, 8.72, 11.77], [3.81, 3.52, 3.08], [10.44, 10.66, 8.1], [8.05, 5.78, 7.06], [1.73, 3.3, 1.14], [4.6, 11.18, 3.18], [6.85, 4.03, 4.61], [9.58, 0.25, 6.02], [5.12, 7.67, 9.18], [10.03, 1.25, 9.54], [8.54, 11.0, 10.81], [8.28, 9.29, 5.92], [5.31, 8.96, 4.62], [11.03, 5.34, 7.26], [5.67, 4.26, 9.53], [7.85, 8.94, 8.7], [2.01, 4.7, 6.1], [0.6, 1.27, 11.22], [7.57, 1.55, 11.23], [3.01, 11.16, 11.12], [4.43, 6.0, 4.39], [3.11, 6.0, 1.61], [1.77, 9.87, 4.27], [8.75, 4.57, 2.3], [3.4, 7.91, 6.38], [9.89, 4.73, 4.7], [7.66, 11.92, 8.07], [3.34, 11.21, 6.14], [8.78, 1.94, 4.03], [10.92, 9.51, 4.81], [5.93, 5.11, 2.18], [4.54, 3.6, 0.25], [7.63, 9.25, 2.95], [6.32, 2.76, 6.9], [8.07, 11.77, 1.77], [1.76, 6.75, 8.23], [5.63, 9.92, 7.26], [4.91, 1.47, 4.57], [11.19, 0.04, 3.42], [7.37, 6.45, 10.08], [5.2, 6.36, 11.73], [3.11, 9.49, 1.6], [3.33, 2.09, 7.22], [2.09, 0.8, 3.85], [3.29, 0.94, 1.35], [9.53, 6.31, 11.92], [0.53, 7.16, 5.39], [5.76, 10.69, 9.92], [11.79, 6.13, 10.07], [0.67, 8.1, 2.35], [6.83, 11.61, 4.98], [9.94, 8.7, 10.48], [2.29, 7.83, 11.42], [0.7, 10.53, 0.67], [10.76, 8.04, 7.62]]}}, "density": {"method": "The volume that VASP's r²SCAN gave after the learned potential's quench.", "known_error": "Against 31 measured amorphous metals it was 3% high on average, and its root-mean-square error in a change was 9%.", "g_per_cm3": 14.5}, "resistivity": {"method": "Calculated by the Kubo–Greenwood formula, in r²SCAN without spin, by our plane-wave PAW DFT code, at 500 eV on a shifted 3×3×3 mesh. The formula's delta function is broadened to a half-width of 0.1 eV at 1/e of its height. The conductivity is averaged over the axes. The structure is VASP's relaxed one, with no thermal motion, so the temperature enters only by the Fermi function. Spin–orbit coupling, localisation beyond the cell, and a real sample's impurities, voids and surfaces are left out.", "known_error": "It narrowly missed our bar on 93 measured amorphous metals with under 40% of Mn, Fe and Co. It was about 10% low on average, and the root-mean-square error of the logarithm was 26% (32% among films), against 53% for one constant. By a split made afterwards, the 71 that are based on transition metals give 21% against 28%, with 83% of clearly different pairs in the right order, where our bar is 85%. All ten that measure over 300 µΩ cm came out at 0.4 to 0.7 of that. Only one of the 93 held nitrogen, and none was a boride or phosphide of an early transition metal.", "cautions": ["Some of these results are doubtful; see the notes after them."], "at_300_k_microohm_cm": 180.0, "at_other_broadenings_microohm_cm": {"0.05 eV": 186.0, "0.2 eV": 173.0, "0.4 eV": 169.0}, "notes_on_the_results": {"cautions": ["In this cell, the program found no broadening at which the conductivity is level at 300 K.", "Among the checked alloys that were calculated at 100 to 200 µΩ cm, one constant did as well as this method (22%), so a small difference from another such alloy may not be real."]}}, "density_of_states": {"method": "Our sums over the same levels, in r²SCAN without spin, by our plane-wave PAW DFT code, each broadened by exp(−x²/s²) with s = 0.15 eV, and counting both spins.", "known_error": "It wasn't checked against measurements. A measured Sommerfeld coefficient is larger than the bare one, by the electrons' coupling to vibrations and spins.", "at_the_fermi_level_per_ev_and_atom": 0.6}, "run_times": ["r²SCAN ground state and Kubo–Greenwood sums in our DFT code (100 atoms): 264 s on 16 vCPUs (AMD EPYC)."]}